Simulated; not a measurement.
{"material": "amorphous SiO₂/largely crystalline HfO₂ with an oxide layer of 50% P and 50% V, at 10.9×10¹⁴ cations/cm²", "family": "thinner and thicker dipole layers between amorphous silica and largely crystalline hafnia", "design": {"dopant": "P", "codopant": "V", "share": 50, "cations": 12}, "added_cations_1e14_per_cm2": {"P": 5.44, "V": 5.44}, "method": "Learned potentials made this structure. NEP89 quenched the two films, and PET-MAD relaxed them, and then, with every mass set to 25 u, melted the middle of the stack at 5000 K, held it at 3200 K for 4.5 ps, cooled it to 1400 K in 9 ps and then to 100 K, and relaxed it. r²SCAN at 500 eV (PAW, Γ point, dipole correction) then relaxed it for up to 12 steps, towards 0.12 eV/Å. Atoms tagged 0 stayed where the potentials put them, and those tagged 2 moved as one body. The undoped stacks' and crystalline oxides' values were calculated beforehand in the DFT code, with the same PAW files. A threshold shift is the vacuum step of a blank, which is the same stack with a layer of HfO₂, less this stack's. In trials with P alone, at eight cations a cell, no chain of bonds joined the silica to the hafnia in 3 of 16 cells. The shift of such a cell is that of two separate faces with the oxide between them, and not of a bonded gate stack. The blank's layer has as many cations as this one. What HSE06 adds to the blank is taken from a blank with eight. No cell was tested for whether bonds still join the silica to the hafnia.", "check_against_measurements": "At this dose the method failed its check. With La, Al and Y, mean shifts from the blank were 0.37 V off, where predicting no shift gives 0.29, though the three came out in the measured order. From the stack with no layer, which wasn't the check's zero, they were 0.20 V off. The measured values were interpolated or scaled from other doses, and the other elements and quantities are unchecked at this one. No measured shift was compared for P. No measured shift was compared for V.", "limits": "There is no silicon channel, gate metal or fixed charge, and the layer was put at the interface by hand. The potentials have no explicit long-range electrostatics. PET-MAD's energies favour large dipoles more than r²SCAN's do, so it probably exaggerates differences between layers. The slab's free faces can set its gap. The melt's height is fixed by an assumed volume for each oxide, which the added thickness mostly repeats.", "note": "This is one small glass. Its step scatters from glass to glass by 0.6 to 1.2 V, depending on the layer, so only the mean of many is a prediction. A state's shares are as the DFT code divides it among the atoms, and another division would give other shares.", "zero_of_the_shifts": "The blank only adds HfO₂ to HfO₂, which should shift nothing, yet its vacuum step lies 0.41 ± 0.05 V from that of the stack with no layer, for an unknown cause. So the zero of these shifts is unsure by about that much, and those from the blank were mostly more negative than the measured ones.", "r2SCAN": {"vacuum_step_hafnia_less_silica_eV": -1.76, "slab_gap_eV": 1.824, "highest_filled_state_shares": {"O": 0.92, "Si": 0.0, "Hf": 0.01, "V": 0.02, "P": 0.04}, "lowest_empty_state_shares": {"O": 0.24, "Si": 0.0, "Hf": 0.01, "V": 0.74, "P": 0.01}, "threshold_shift_V": 0.618, "largest_force_left_eV_per_angstrom": 0.371, "dopants": {"P": {"effective_coordination_number": 3.91, "oxygen_bond_angstrom": 1.538, "share_of_its_oxygens_on_Si": 0.04, "share_of_its_oxygens_on_Hf": 0.54}, "V": {"effective_coordination_number": 3.97, "oxygen_bond_angstrom": 1.74, "share_of_its_oxygens_on_Si": 0.04, "share_of_its_oxygens_on_Hf": 0.5}}, "Si_O_Si_bridges": 47, "oxygens_on_one_Si": 2, "O_O_bonds": 0}, "structure_from_the_learned_potentials": {"cell_angstrom": [10.5, 10.5, 32.0], "elements": "O O O O O O Si O Si Si Si O O O O O Si Si Si O O O O O O Si Si Si O O O Si O O O O Si O O O O Si O O O O Si Si O O Si Si O O Si O O O O O Si Si Si Si O O O Si O O O Si O O Hf O O Hf O Hf O O O Hf O Hf O O O O Hf O Hf Hf Hf Hf O O O O O O Hf O O O Hf O Hf O O O O Hf O O Hf Hf O O O Hf O O Hf O Hf O O O Hf Hf O O O Hf Hf O O O O Hf O O O O O O V O O O P P O P V O O O O O O O O O O P P O O V V O O O O V O O P O O V O O", "tags": "101110011011010001010010011000100001011110010000100011110011111001010101211122122221221112212111211211222111121122221212211221122111221221112221111111111111111111111111111111111111111111", "positions_angstrom": [[7.714, 2.658, 9.656], [5.072, 6.774, 6.427], [5.77, 5.835, 9.679], [7.895, 4.444, 11.586], [1.121, 8.115, 11.918], [7.881, 7.636, 6.09], [1.552, 8.604, 6.433], [5.799, 8.331, 10.742], [4.234, 5.359, 9.745], [4.148, 9.952, 6.265], [8.338, 0.203, 11.589], [3.677, 6.288, 11.022], [2.979, 3.093, 6.335], [3.533, 1.999, 12.236], [3.766, 5.393, 8.157], [9.77, 1.144, 8.522], [4.413, 2.364, 6.566], [5.809, 9.093, 12.169], [8.202, 1.289, 8.926], [4.05, 3.834, 10.281], [1.189, 4.68, 7.916], [5.832, 3.13, 6.258], [1.875, 0.046, 12.086], [2.469, 7.542, 7.297], [9.342, 5.638, 5.369], [0.787, 6.601, 11.482], [3.396, 0.46, 11.784], [9.357, 4.074, 5.816], [6.7, 7.83, 8.282], [0.802, 9.751, 7.296], [1.069, 6.556, 9.869], [0.252, 5.694, 8.777], [4.373, 0.968, 5.718], [9.897, 6.681, 7.777], [2.63, 5.498, 5.834], [7.972, 6.876, 10.357], [3.447, 0.871, 8.719], [8.397, 1.782, 11.94], [9.723, 9.974, 11.942], [5.972, 2.726, 11.711], [9.788, 6.243, 11.934], [7.42, 2.819, 6.538], [1.883, 1.278, 8.536], [4.168, 4.427, 12.799], [0.444, 3.66, 5.728], [4.423, 2.023, 8.154], [1.805, 4.212, 6.46], [0.62, 0.262, 8.536], [7.104, 10.016, 12.341], [3.784, 10.035, 7.858], [9.432, 7.019, 6.237], [6.34, 7.835, 6.704], [4.453, 9.926, 12.449], [9.65, 4.897, 9.676], [6.534, 7.258, 9.772], [1.639, 5.434, 12.218], [8.34, 2.939, 5.13], [7.462, 1.465, 7.471], [3.117, 6.457, 13.951], [3.78, 0.462, 10.219], [4.451, 3.22, 11.75], [8.779, 5.577, 10.873], [3.21, 5.687, 12.496], [3.541, 6.37, 6.882], [8.438, 3.956, 7.214], [7.946, 0.078, 9.974], [2.795, 9.296, 5.56], [7.5, 2.924, 11.239], [5.598, 9.187, 6.14], [0.714, 9.811, 9.848], [0.24, 7.899, 5.693], [0.716, 9.619, 11.457], [7.821, 3.088, 24.852], [8.711, 1.367, 23.215], [2.19, 6.561, 22.489], [2.012, 9.486, 18.148], [7.82, 10.09, 24.853], [3.982, 1.335, 25.349], [5.223, 1.709, 19.591], [1.317, 6.584, 26.444], [7.865, 1.337, 26.809], [10.349, 6.586, 25.05], [10.348, 3.086, 25.052], [7.922, 3.122, 22.618], [2.612, 4.834, 26.82], [1.317, 3.084, 26.445], [8.635, 6.884, 20.704], [8.121, 5.592, 17.085], [1.03, 1.38, 22.999], [7.864, 4.836, 26.807], [6.572, 3.083, 26.439], [4.169, 7.853, 22.823], [9.234, 4.835, 25.337], [1.937, 3.138, 22.873], [9.882, 4.71, 17.125], [8.084, 9.982, 22.729], [0.171, 1.334, 26.865], [8.908, 4.816, 23.171], [6.141, 0.027, 22.206], [5.425, 1.333, 26.87], [4.73, 2.986, 17.448], [5.921, 2.911, 22.19], [1.318, 10.083, 26.445], [0.17, 4.835, 26.866], [2.571, 6.588, 24.863], [6.545, 5.536, 22.142], [8.678, 1.915, 19.037], [1.172, 4.944, 22.969], [4.911, 4.69, 21.651], [10.347, 10.084, 25.054], [9.812, 8.147, 19.089], [3.621, 1.417, 23.206], [5.095, 10.084, 25.057], [6.571, 6.583, 26.438], [2.612, 1.338, 26.822], [5.424, 8.333, 26.87], [2.129, 10.246, 22.772], [9.235, 1.335, 25.337], [3.581, 6.032, 20.774], [2.57, 3.089, 24.862], [7.822, 6.588, 24.852], [8.095, 6.635, 22.72], [5.813, 0.745, 16.687], [2.612, 8.336, 26.819], [3.984, 8.334, 25.348], [1.182, 10.142, 20.849], [3.78, 5.825, 18.728], [5.424, 4.834, 26.87], [7.864, 8.336, 26.807], [6.945, 9.393, 15.141], [4.79, 1.316, 21.556], [7.844, 8.764, 19.445], [0.17, 8.333, 26.867], [5.095, 3.084, 25.057], [10.267, 0.54, 18.842], [6.572, 10.083, 26.439], [9.235, 8.334, 25.337], [2.451, 4.156, 18.961], [2.232, 1.683, 19.26], [9.174, 8.334, 23.243], [5.096, 6.583, 25.056], [3.982, 4.834, 25.349], [2.57, 10.09, 24.863], [6.727, 8.275, 22.82], [0.871, 5.583, 15.839], [7.023, 2.967, 18.342], [6.058, 4.443, 15.703], [8.535, 1.027, 16.584], [2.391, 6.296, 15.569], [1.914, 6.889, 18.44], [5.152, 4.193, 19.584], [3.375, 5.482, 16.588], [6.514, 7.95, 14.807], [8.742, 1.969, 15.269], [5.934, 7.96, 13.349], [10.046, 6.85, 19.919], [5.703, 2.596, 15.81], [7.179, 8.649, 17.523], [5.914, 8.306, 20.383], [0.67, 6.84, 20.94], [5.662, 5.956, 17.878], [9.216, 3.366, 15.712], [10.078, 5.662, 18.977], [3.288, 3.006, 21.113], [7.598, 6.892, 14.975], [8.427, 2.681, 20.8], [9.951, 3.119, 18.209], [2.134, 3.082, 19.963], [2.582, 8.102, 17.794], [4.027, 7.919, 18.218], [3.713, 4.781, 23.2], [5.281, 8.781, 21.884], [1.274, 0.147, 19.302], [7.55, 0.175, 18.669], [3.808, 10.01, 21.45], [7.203, 2.178, 14.879], [8.539, 9.927, 20.858], [7.164, 10.288, 16.858], [1.594, 8.372, 22.981], [4.545, 2.368, 14.805], [5.551, 2.936, 18.737], [2.354, 7.989, 16.242], [5.431, 7.357, 15.73], [6.553, 5.893, 16.439], [0.931, 3.194, 20.846], [9.562, 1.265, 14.294]]}, "structure_after_r2SCAN": {"cell_angstrom": [10.5, 10.5, 32.0], "elements": "O O O O O O Si O Si Si Si O O O O O Si Si Si O O O O O O Si Si Si O O O Si O O O O Si O O O O Si O O O O Si Si O O Si Si O O Si O O O O O Si Si Si Si O O O Si O O O Si O O Hf O O Hf O Hf O O O Hf O Hf O O O O Hf O Hf Hf Hf Hf O O O O O O Hf O O O Hf O Hf O O O O Hf O O Hf Hf O O O Hf O O Hf O Hf O O O Hf Hf O O O Hf Hf O O O O Hf O O O O O O V O O O P P O P V O O O O O O O O O O P P O O V V O O O O V O O P O O V O O", "tags": "101110011011010001010010011000100001011110010000100011110011111001010101211122122221221112212111211211222111121122221212211221122111221221112221111111111111111111111111111111111111111111", "positions_angstrom": [[7.717, 2.652, 9.66], [5.072, 6.774, 6.427], [5.84, 5.781, 9.636], [7.935, 4.444, 11.602], [1.112, 8.153, 11.906], [7.881, 7.636, 6.09], [1.552, 8.604, 6.433], [5.845, 8.263, 10.772], [4.3, 5.304, 9.713], [4.148, 9.952, 6.265], [8.337, 0.22, 11.548], [3.758, 6.257, 10.964], [2.979, 3.093, 6.335], [3.638, 1.932, 12.296], [3.766, 5.393, 8.157], [9.77, 1.144, 8.522], [4.413, 2.364, 6.566], [5.842, 9.096, 12.157], [8.202, 1.289, 8.926], [4.109, 3.787, 10.281], [1.189, 4.68, 7.916], [5.832, 3.13, 6.258], [1.868, 0.074, 12.071], [2.469, 7.542, 7.297], [9.342, 5.638, 5.369], [0.841, 6.619, 11.516], [3.41, 0.421, 11.79], [9.357, 4.074, 5.816], [6.7, 7.83, 8.282], [0.802, 9.751, 7.296], [1.098, 6.498, 9.9], [0.252, 5.694, 8.777], [4.373, 0.968, 5.718], [9.897, 6.681, 7.777], [2.63, 5.498, 5.834], [8.021, 6.868, 10.364], [3.447, 0.871, 8.719], [8.468, 1.788, 11.91], [9.688, 9.954, 11.966], [6.026, 2.721, 11.734], [9.857, 6.185, 11.939], [7.42, 2.819, 6.538], [1.883, 1.278, 8.536], [4.187, 4.394, 12.793], [0.444, 3.66, 5.728], [4.423, 2.023, 8.154], [1.805, 4.212, 6.46], [0.62, 0.262, 8.536], [7.018, 10.172, 12.26], [3.784, 10.035, 7.858], [9.432, 7.019, 6.237], [6.34, 7.835, 6.704], [4.412, 9.801, 12.428], [9.654, 4.881, 9.661], [6.578, 7.218, 9.764], [1.766, 5.606, 12.374], [8.34, 2.939, 5.13], [7.462, 1.465, 7.471], [3.606, 6.63, 13.844], [3.785, 0.468, 10.223], [4.495, 3.181, 11.765], [8.826, 5.564, 10.879], [3.366, 5.74, 12.474], [3.541, 6.37, 6.882], [8.438, 3.956, 7.214], [7.962, 0.055, 9.942], [2.795, 9.296, 5.56], [7.54, 2.93, 11.246], [5.598, 9.187, 6.14], [0.682, 9.824, 9.855], [0.24, 7.899, 5.693], [0.697, 9.648, 11.46], [8.83, 3.418, 24.789], [9.684, 1.708, 23.163], [3.212, 6.832, 22.395], [3.038, 9.712, 18.121], [8.829, 10.419, 24.79], [4.991, 1.664, 25.286], [6.316, 1.939, 19.561], [2.326, 6.914, 26.382], [8.874, 1.666, 26.746], [11.358, 6.916, 24.988], [11.357, 3.415, 24.99], [8.875, 3.498, 22.615], [3.621, 5.164, 26.758], [2.326, 3.414, 26.382], [9.607, 7.237, 20.639], [9.058, 5.883, 16.846], [2.024, 1.663, 22.953], [8.873, 5.166, 26.745], [7.581, 3.413, 26.376], [5.226, 8.151, 22.714], [10.243, 5.165, 25.274], [2.945, 3.413, 22.813], [10.73, 4.877, 17.131], [9.108, 10.34, 22.625], [1.18, 1.664, 26.802], [9.932, 5.162, 23.13], [7.128, 0.342, 22.2], [6.434, 1.663, 26.807], [5.804, 3.185, 17.405], [6.892, 3.217, 22.171], [2.327, 10.413, 26.382], [1.179, 5.165, 26.804], [3.58, 6.917, 24.8], [7.579, 5.829, 22.098], [9.689, 2.104, 19.178], [2.191, 5.233, 22.895], [5.937, 4.999, 21.584], [11.356, 10.414, 24.991], [10.825, 8.488, 19.051], [4.604, 1.748, 23.143], [6.104, 10.414, 24.994], [7.58, 6.913, 26.375], [3.621, 1.667, 26.759], [6.433, 8.663, 26.807], [3.139, 10.54, 22.704], [10.244, 1.664, 25.274], [4.6, 6.301, 20.675], [3.578, 3.418, 24.799], [8.831, 6.918, 24.789], [9.122, 6.967, 22.652], [6.874, 0.998, 16.506], [3.621, 8.666, 26.756], [4.993, 8.664, 25.285], [2.165, 10.444, 20.791], [4.762, 6.04, 18.631], [6.433, 5.164, 26.807], [8.873, 8.665, 26.744], [7.65, 9.529, 14.939], [5.793, 1.622, 21.51], [8.86, 9.147, 19.283], [1.179, 8.663, 26.804], [6.104, 3.414, 24.994], [11.333, 0.819, 18.713], [7.58, 10.413, 26.376], [10.244, 8.664, 25.274], [3.448, 4.39, 18.88], [3.291, 1.929, 19.22], [10.193, 8.695, 23.152], [6.105, 6.913, 24.993], [4.991, 5.164, 25.286], [3.578, 10.42, 24.8], [7.77, 8.616, 22.731], [1.675, 5.784, 15.907], [8.103, 3.201, 18.338], [6.943, 4.648, 15.58], [9.545, 0.941, 15.947], [3.166, 6.507, 15.55], [2.878, 7.117, 18.405], [6.18, 4.416, 19.536], [4.247, 5.701, 16.477], [7.122, 8.117, 14.678], [9.646, 2.237, 14.963], [6.229, 8.078, 13.388], [11.007, 7.159, 19.849], [6.629, 2.821, 15.699], [8.242, 8.871, 17.38], [6.965, 8.705, 20.281], [1.641, 7.099, 20.854], [6.619, 6.092, 17.78], [10.111, 3.455, 15.766], [10.953, 5.987, 18.884], [4.307, 3.299, 21.048], [8.205, 7.04, 14.652], [9.405, 3.054, 20.833], [10.883, 3.334, 18.289], [3.154, 3.331, 19.903], [3.55, 8.313, 17.742], [5.002, 8.121, 18.123], [4.735, 5.127, 23.126], [6.317, 9.111, 21.802], [2.311, 0.408, 19.232], [8.679, 0.474, 18.343], [4.816, 10.321, 21.389], [8.096, 2.475, 14.694], [9.443, 10.495, 20.681], [8.187, 10.472, 16.576], [2.642, 8.656, 22.891], [5.416, 2.578, 14.756], [6.625, 3.172, 18.697], [3.248, 8.202, 16.201], [6.235, 7.571, 15.807], [7.448, 6.108, 16.289], [1.945, 3.435, 20.777], [10.449, 1.874, 13.809]]}, "run_times": ["melt and quench of 2 cells with the learned potential PET-MAD, 64 runs (186 atoms): 2,482 to 6,458 s each on 4 vCPUs (AMD EPYC, Intel Xeon).", "r²SCAN relaxation, 127 runs (186 atoms): 178 to 1,046 s each on 16 vCPUs (AMD EPYC, Intel Xeon).", "HSE06 single point, 4 runs (186 atoms): 775 to 1,343 s each on 16 vCPUs (AMD EPYC, Intel Xeon)."]}